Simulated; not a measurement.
{"material": "amorphous Si₆₀Bi₂₅Hf₁₅ oxide", "nominal_atomic_percent": {"Bi": 8.7, "Hf": 5.22, "O": 65.22, "Si": 20.87}, "how_its_cells_were_made": "The learned potential PET-MAD-S 1.6 cooled 6 melts of about 100 atoms (starting temperature 4000 to 4400 K) at 88 to 97 K/ps, with its pressure corrected to DFT's, to 45% of their starting temperature, and then to 300 K in a few ps. VASP, in r²SCAN+rVV10 without spin, then relaxed each glass's atoms and volume at 0 K. Springs kept the hot anions from pairing. So fast a quench leaves more disorder than a real glass has, and the composition may really crystallise or unmix.", "cell": "Number 2 of 6. One cell's values scatter about the glass's.", "atoms_in_the_cell": {"Bi": 10, "Hf": 5, "O": 67, "Si": 21}, "structure": {"method": "A learned potential's quench, last relaxed in r²SCAN+rVV10 by our DFT code.", "cubic_cell_side_angstrom": 11.512, "positions_angstrom": {"Bi": [[3.02, 7.06, 4.16], [3.68, 5.95, 0.05], [3.86, 2.15, 2.38], [9.98, 3.83, 6.13], [2.38, 4.42, 7.37], [1.43, 10.84, 2.54], [10.96, 4.74, 3.07], [5.45, 0.28, 7.87], [10.61, 1.14, 0.16], [11.25, 6.63, 8.32]], "Hf": [[9.62, 7.59, 5.39], [7.87, 5.87, 8.38], [5.81, 5.7, 2.33], [0.26, 9.62, 10.67], [7.09, 2.42, 10.52]], "O": [[10.78, 8.42, 3.98], [7.7, 11.41, 1.98], [5.35, 5.84, 4.67], [2.72, 0.28, 0.96], [5.71, 5.68, 0.35], [2.15, 8.83, 10.71], [8.12, 8.78, 5.49], [6.93, 6.48, 6.75], [6.41, 10.27, 6.88], [7.51, 4.7, 2.74], [2.26, 8.12, 5.97], [10.35, 5.3, 0.19], [11.06, 10.9, 6.14], [9.26, 10.51, 8.02], [6.71, 10.48, 4.2], [5.28, 2.79, 9.84], [11.33, 7.17, 1.65], [10.48, 2.92, 10.47], [7.17, 7.29, 9.61], [3.88, 0.34, 6.52], [1.0, 6.42, 3.73], [4.21, 2.47, 4.75], [0.0, 10.28, 1.05], [9.4, 6.39, 7.13], [7.37, 3.97, 7.89], [9.48, 3.23, 3.71], [3.78, 6.33, 2.11], [3.67, 3.74, 0.38], [9.24, 11.29, 4.2], [6.97, 8.79, 0.41], [8.54, 1.94, 0.64], [10.71, 8.47, 6.82], [3.31, 8.88, 8.31], [3.53, 10.9, 10.05], [11.45, 1.04, 4.09], [7.85, 0.93, 9.44], [6.1, 1.69, 0.66], [3.01, 4.91, 5.12], [5.16, 4.03, 6.37], [4.81, 4.07, 3.2], [8.53, 9.2, 2.63], [10.62, 7.88, 10.76], [7.46, 3.62, 5.25], [0.28, 3.65, 4.78], [1.75, 2.56, 2.92], [2.13, 6.47, 8.04], [2.87, 1.85, 10.27], [8.77, 7.1, 1.12], [1.92, 1.79, 5.59], [3.18, 4.37, 9.45], [6.48, 1.71, 6.79], [4.95, 8.67, 10.31], [8.05, 4.15, 10.65], [0.96, 0.13, 10.5], [4.36, 6.79, 6.98], [3.33, 0.31, 3.83], [5.57, 8.33, 5.31], [9.85, 1.68, 6.12], [9.77, 11.0, 10.54], [0.19, 9.81, 8.68], [6.62, 7.47, 2.67], [7.31, 9.94, 9.69], [9.73, 5.25, 9.24], [7.15, 2.13, 3.08], [9.9, 5.74, 4.57], [1.71, 8.7, 2.81], [0.25, 4.76, 7.36]], "Si": [[3.4, 1.12, 5.23], [9.67, 4.31, 10.57], [3.48, 9.27, 9.87], [3.78, 3.18, 10.35], [7.36, 1.41, 1.65], [4.48, 4.21, 4.83], [10.71, 9.98, 7.43], [6.67, 9.51, 5.51], [7.69, 8.16, 1.71], [8.55, 10.96, 9.41], [2.52, 0.4, 10.86], [10.23, 6.92, 0.49], [7.88, 3.46, 3.67], [1.02, 2.26, 4.33], [6.61, 8.62, 10.36], [3.0, 7.66, 7.29], [10.32, 0.49, 5.18], [0.39, 7.78, 3.04], [8.07, 10.59, 3.32], [6.59, 3.29, 6.62], [5.62, 6.84, 5.95]]}}, "density": {"method": "The volume that VASP's r²SCAN+rVV10 gave after the learned potential's quench.", "known_error": "It was 4% from the measured density (root mean square) in 45 oxide glasses and dense films.", "g_per_cm3": 5.06}, "thermal_conductivity": {"method": "Calculated by the harmonic theory of Allen and Feldman, in r²SCAN+rVV10 without spin, by our plane-wave PAW DFT code. That relaxed the cell's atoms again at its volume, to 0.003 eV/Å, and found its force constants by perturbation theory, at 500 eV and Γ. They were interpolated to 4×4×4 wavevectors, with the long-ranged forces of the Born charges. A mode's diffusivity sums its couplings to the others by the heat flux, and we gave that sum's delta function a Gaussian's standard deviation of 1.2 meV, which is four spacings of the lower half of the modes. The modes have Bose–Einstein statistics, and the structure is frozen at every temperature. Anharmonicity, the long free paths of sound waves, any electrons' heat and a film's interfaces are left out.", "known_error": "It usually reads low, and it failed its check on films. For about 55 bulk oxide glasses at room temperature, it gave a median 0.8 of the measured value, and 0.65 to 1.1 for eight in ten. About a quarter of those were measured as diffusivities, which we multiplied by our own heat capacities. For 19 oxide and nitride films the median was 0.8 too, but that range was 0.5 to 1.6, and it predicted the changes between one laboratory's films no better than assuming none. In–Zn and In–Ga–Zn oxides read 0.45 to 0.75, and no oxide of Hf or Zr could be checked. Other temperatures are nearly unchecked, and the cold values can be much lower still, as Si₃N₄'s was at 100 K.", "at_300_k_w_per_m_k": 0.554, "along_x_y_and_z_at_300_k_w_per_m_k": [0.52, 0.592, 0.55], "by_temperature_w_per_m_k": {"100 K": 0.308, "150 K": 0.402, "200 K": 0.468, "250 K": 0.517, "300 K": 0.554, "400 K": 0.605, "500 K": 0.637, "600 K": 0.658}}, "dielectric_response": {"method": "Perturbation theory in r²SCAN+rVV10 by our DFT code, on a shifted 2×2×2 mesh, with the ions' part from the harmonic modes at Γ. One soft mode can dominate that part in a cell.", "known_error": "These weren't themselves checked against measurements. In 356 oxide cells both constants were a median 2% above those of a method in VASP, whose static constant erred by about 25% against measured oxides. That one was 1.6 to 1.8 times too high for five of nine films with much La or Zr, and only 0.4 to 0.6 of the four highest measured constants, those of Nb₂O₅, SrTa₂O₆, LaLuO₃ and a bismuth borate.", "electronic_dielectric_constant": 3.16, "static_dielectric_constant": 10.3, "mean_born_charges_e": {"Bi": 3.79, "Hf": 4.49, "O": -1.98, "Si": 3.46}}, "run_times": ["r²SCAN+rVV10 relaxation, perturbation theory with a field and Allen–Feldman sums in our DFT code (103 atoms): 700 s on 16 vCPUs (AMD EPYC)."]}